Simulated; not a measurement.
{"formula": "Ag3Au4Ge", "space_group": "I4/mmm", "property": "Mössbauer parameters", "of": {"nucleus": "197Au"}, "method": {"name": "r²SCAN", "program": "dft", "known_error": "Those of linear gold(I) were 11 to 38% too small, and those of square-planar gold(III) up to 1.9 mm/s off, most of all where the measured one is near zero."}, "notes": ["Spin–orbit coupling is left out, which can move the gradients at and beside Au. In our tests it moved some heavy elements' by next to nothing, and Bi's in Bi₂Se₃ by over half.", "Where the asymmetry is near 1, the signs and Vzz's axis say little."], "values": {"sites": {"Au": {"isomer_shift_mm_per_s": null, "quadrupole_splitting_mm_per_s": -0.74, "Vzz_1e21_V_per_m2": -6.16, "asymmetry": 0.93, "Vzz_axis": "at right angles to c"}}}, "structure": {"cell": {"a": 4.212, "c": 15.759}, "sites": [["Ag", "2a", 0, 0, 0], ["Ag", "4e", 0, 0, 0.2486], ["Au", "8g", 0, 0.5, 0.1239], ["Ge", "2b", 0, 0, 0.5]], "relaxed_in": "r²SCAN", "starting_structure": "a calculated one from the Alexandria database"}, "ground_state": {"method": "r²SCAN", "program": "dft", "energy_above_hull_meV_per_atom": 84, "magnetic_order": "none"}, "notes_on_the_results": {"notes": ["The parameters are for atoms at rest. Velocities are for the γ ray of 77.3 keV. The splitting has the sign of eQVzz, for the ground level's tabulated quadrupole moment Q of +547 mb (Stone, IAEA, INDC(NDS)-0833, 2021).", "At Au the isomer shift comes out as +0.81 mm/s.", "By Löwdin's projections in the DFT code, Au's d orbitals hold 9.75 electrons, and dxy + dx²−y² − (dxz + dyz)/2 − dz² is −0.02, with z along the axis of Vzz. These counts move charge from anions to cations, so they compare only between sites with like neighbours, and to about 0.03 electron. A positive imbalance makes Vzz more positive, but uneven p orbitals, which aren't counted, often outweigh it.", "The isomer shift is against a source in Pt, from the density at the nucleus by a straight line that is fitted to the measured shifts of 12 sites. It misses those by nearly a fifth of their range, so the shift isn't given as a value.", "The remaining notes are on the crystal's structure and ground state.", "The crystal's relaxation began in space group Immm with 8 atoms in the primitive cell, and ended within 0.03 Å of the higher symmetry of space group I4/mmm."]}, "run_times": {"this_property": ["r²SCAN single point with electric field gradients (8 atoms, 3,087 k-points): 3.6 min on 4 vCPUs (Intel Xeon).", "r²SCAN single point with electric field gradients on a coarser k-mesh as a check (8 atoms, 1,280 k-points): 44 s on 4 vCPUs (Intel Xeon).", "r²SCAN single point (8 atoms, 720 k-points): 70 s on 16 vCPUs (Intel Xeon).", "Together these used 36 vCPU-minutes."]}}